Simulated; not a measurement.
{"formula": "MnS", "space_group": "F-43m", "property": "the optical frequencies, with the atoms that move in each", "method": {"name": "lattice dynamics at Γ, starting from the crystal as relaxed in revPBE+D3", "program": "our DFT code", "run_in": "revPBE+D3", "as_run": ["Our DFT code calculated the vibrations at Γ by perturbation theory in revPBE+D3, for the relaxed crystal, in its magnetic order and averaged over that order's domains."], "in_general": "The harmonic frequencies at the zone centre of the primitive cell are calculated in the ground state's own method and magnetic order, for a metal or an insulator. They leave out the longitudinal shift, anharmonicity and the rest of the zone, so they can't show that a crystal is stable. Against 15 or more crystals' measurements, r²SCAN's and HSE06's highest frequency was typically 2 or 3% off, more if soft. Our DFT code gives the force constants, or VASP the forces on displaced atoms, from which our own scripts take them. The scripts impose the crystal's symmetry and the acoustic sum rule, and find the modes."}, "notes": ["Our DFT code calculated the vibrations at Γ by perturbation theory in revPBE+D3, for the relaxed crystal, in its magnetic order and averaged over that order's domains."], "caution": "Some of these results are doubtful; see the notes after them.", "values": {"lowest_optical_vibration_at_Γ_in_cm⁻¹": 320, "highest_vibration_at_Γ_without_the_longitudinal_shift_in_cm⁻¹": 320}, "structure": {"cell": {"a": 5.347}, "sites": [["Mn", "4a", 0, 0, 0], ["S", "4c", 0.25, 0.25, 0.25]], "relaxed_in": "revPBE+D3", "starting_structure": "a measured one from the Crystallography Open Database"}, "notes_on_the_results": {"notes": ["Optical vibrations at Γ in cm⁻¹: 320 (×3). Its kinetic energy is 63% S and 37% Mn. In a polar crystal these are the transverse frequencies.", "Each element's frequency in cm⁻¹, if one of its atoms moved in every primitive cell, all in step, with the other atoms held, as a root mean square over sites and directions: Mn 194 and S 254. That leaves out the forces between an atom and its own copies, the nearest 3.8 Å away, so an atom that moved alone could be far faster. The root mean square of all the frequencies at Γ, with the three acoustic ones as zero, is 226 cm⁻¹."], "on_the_method": {"caveats": ["D3's coefficients change steeply with this crystal's size, which may have given it a false cell, energy, modulus or magnetic order."]}}, "run_times": {"this_calculation": ["Our DFT code, revPBE+D3 DFPT Γ-point phonons with their ground state (8 atoms, 147 k-points, spin-polarised): 3.3 min on 16 vCPUs (Intel Xeon)."]}}